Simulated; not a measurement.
{"formula": "P2S3", "space_group": "P2_1/c", "property": "band gap under pressure", "method": {"name": "r²SCAN+rVV10, from cells of slightly less and more volume with the shape and atoms relaxed, at 0 K", "program": "dft", "known_error": "In our tests of r²SCAN on nine mostly stiff crystals without moments, the gap's dE/d ln V was on average 1.0 eV from the measured one and its dE/dP 7 meV per GPa, though a soft crystal's error per GPa can be many times that."}, "notes": ["Its molecules, chains or layers are only weakly bound to one another, so the modulus, and any slope per GPa, is rough.", "The remaining notes are on the crystal's structure and ground state.", "A crystal with this formula and space group has been made, but this one began from another, predicted structure, and needn't have the same arrangement of atoms.", "The gap in r²SCAN+rVV10 is typically 20 to 30% too narrow, by our tests."], "caution": "Some of these results are doubtful; see the notes after them.", "values": {"gap_slope_with_pressure_meV_per_GPa": -121, "gap_slope_with_log_volume_eV": 1.64, "least_direct_gap_slope_with_log_volume_eV": 0.38, "hydrostatic_bulk_modulus_GPa": 13.6}, "structure": {"cell": {"a": 4.373, "b": 9.608, "c": 11.587, "beta": 111.59}, "sites": [["P", "4e", 0.1093, 0.1834, 0.4851], ["P", "4e", 0.3926, 0.1978, 0.7704], ["S", "4e", 0.1519, 0.6313, 0.597], ["S", "4e", 0.2947, 0.1126, 0.3492], ["S", "4e", 0.5112, 0.2096, 0.1237]], "relaxed_in": "r²SCAN+rVV10", "starting_structure": "a calculated one from the Alexandria database"}, "ground_state": {"method": "r²SCAN+rVV10", "program": "dft", "energy_above_hull_meV_per_atom": 26, "band_gap_eV": 2.42, "magnetic_order": "none"}, "notes_on_the_results": {"notes": ["With 2% less and more volume (steps of 0.02 in ln V), and the shape and atoms relaxed, the pressure changes by +0.29 and −0.25 GPa, which is a bulk modulus of 13.6 GPa. Each 1% of volume changes a by 0.52%, b by 0.53% and c by 0.03%, and the angles too.", "The r²SCAN+rVV10 gap changes by −33 meV when squeezed and by +32 meV when stretched, so dE/d ln V is 1.64 eV and dE/dP is −120.7 meV per GPa.", "The least direct gap changes by −8 meV when squeezed and by +7 meV when stretched, so its dE/d ln V is 0.38 eV and its dE/dP is −27.8 meV per GPa.", "A slope of under 1 eV in the volume is within the method's error, so even its sign is unsure.", "The remaining notes are on the crystal's structure and ground state.", "Another structure of this formula, one from the Materials Project in space group P2_1/c too, made of separate P₄S₆ molecules, lies 16 meV per atom below the crystal."]}, "run_times": {"this_property": ["r²SCAN+rVV10 relaxation in a fixed cell, 9 runs (20 atoms, 84 k-points): from 9 s (2 steps) to 37 s (6 steps) on 16 vCPUs, summing to 3.4 min.", "r²SCAN+rVV10 single point with band energies, 3 runs (20 atoms): from 5 s (24 k-points, bands at 32 k-points) to 11 s (20 k-points, bands at 31 k-points) on 16 vCPUs, summing to 22 s.", "Together these used 61 vCPU-minutes."]}}